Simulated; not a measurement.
{"formula": "HfPd2", "space_group": "Cmcm", "property": "plasma frequency and Fermi velocity", "method": {"name": "r²SCAN", "program": "The DFT code and BoltzTraP2 26.3.1", "known_error": "In our tests on 28 metals, its plasma frequencies missed the measured ones by 13% in the median and were mostly too high, most of all in the magnets Fe and FeSn, at 1.7 and 2.6 times the measured."}, "notes": ["BoltzTraP2 interpolated the bands from 864 irreducible k-points. The sums over the Fermi surface are at 300 K, without spin–orbit coupling. The plasma frequency is Drude's, unscreened. All electrons are taken to have one mean free path λ, which isn't calculated. Correlations that make electrons heavier are left out."], "structure": {"cell": {"a": 3.646, "b": 13.113, "c": 4.196}, "sites": [["Hf", "4c", 0, 0.1017, 0.25], ["Pd", "4c", 0, 0.4285, 0.25], ["Pd", "4c", 0, 0.7559, 0.25]], "relaxed_in": "r²SCAN", "starting_structure": "a calculated one from the Alexandria database"}, "values": {"plasma_frequency_eV": 3.73, "rms_fermi_velocity_1e5_m_per_s": 4.5, "resistivity_times_mean_free_path_1e-16_ohm_m2": 19.4, "lowest_plasma_frequency_eV": 2.02, "highest_plasma_frequency_eV": 4.49, "resistivity_times_mean_free_path_along_best_axis_1e-16_ohm_m2": 13.2, "resistivity_times_mean_free_path_along_worst_axis_1e-16_ohm_m2": 55.2}, "ground_state": {"method": "r²SCAN", "program": "dft", "energy_above_hull_meV_per_atom": 14, "magnetic_order": "none"}, "notes_on_the_results": {"notes": ["The plasma frequency is 4.49 eV along a, 4.17 along c and 2.02 along b, with a root mean square of 3.73. On their own k-mesh, these sums have 0.44 states per eV and atom at the Fermi level.", "The resistivity times λ is 13.2 × 10⁻¹⁶ Ω m² along a, 16.4 along c and 55.2 along b, with a harmonic mean of 19.4."]}, "run_times": {"this_property": ["r²SCAN single point with band energies (6 atoms, 450 k-points, bands at 156 k-points): 15 s on 4 vCPUs (AMD EPYC).", "r²SCAN single point with band energies, 4 runs (6 atoms, 450 k-points): from 12 s (bands at 351 k-points) to 14 s (bands at 320 k-points) on 16 vCPUs (AMD EPYC), summing to 50 s.", "BoltzTraP2, band interpolation and Boltzmann transport, 3 runs (6 atoms, 4 bands): from 7 s (156 irreducible k-points) to 9 s (864 irreducible k-points) on 4 vCPUs (AMD EPYC), summing to 23 s.", "Together these used 16 vCPU-minutes."]}}